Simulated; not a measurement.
{"property": "capture of carriers at a defect's level", "host": "α-Al₂O₃", "formula": "Al2O3", "space_group": "R-3c", "defect": "an interstitial Pt", "symbol": "Pt_i", "level": "(0/-1)", "series": ["Capture at the levels of Pt_i in α-Al₂O₃", "Capture at the (0/-1) level of Pt_i in α-Al₂O₃, alone and with a neighbouring defect", "Capture at the (0/-1) level of interstitials in α-Al₂O₃", "Capture at the (0/-1) level of interstitial Pt, in several hosts"], "method": "Every value is calculated by DFT, and not measured, in our plane-wave PAW DFT code. Each is under its method's name: the screened hybrid HSE06; DD-r²SCAN, which is r²SCAN with a share of 1/ε∞ = 0.322 of unscreened exact exchange; the middle-range hybrid HISS; or plain r²SCAN, whose gap is too narrow. The cell has 190 sites, on r²SCAN's lattice, with one mean-value k-point and smooth cutoffs centred on 510 eV (HSE06 and HISS) and 570 eV (DD-r²SCAN and r²SCAN). Each charge's start came from a search of many sites, shapes and spins in r²SCAN and HSE06. HSE06 relaxed those starts. To find two states that a downhill path joins, one charge's structure is then given the other charge and relaxed. Each method relaxed both states at those spins, and followed each along the line through the minima, with closed shells kept unpolarised. Lower electronic states were searched for at both minima's structures, and not at the other points. The points take a looser SCF tolerance than the default, which moved a test's energy by under 0.2 meV. Where the carrier leaves its orbital on the defect, the difference of the two curves is extended as a straight line. Levels have Kumagai and Oba's correction (Phys. Rev. B 89, 195205), and count from that method's own band edges. The ions beyond the cell are added, as a second vibration that a point charge displaces, to the relaxation energies, Huang–Rhys factors, light, barriers and cross-sections. Cross-sections follow Alkauskas, Yan and Van de Walle (Phys. Rev. B 90, 075202), on each method's anharmonic curves. All take HSE06's electron–phonon coupling with the bands within 26 meV of the edge, uncorrected for the cell's charge, and a point charge's Sommerfeld factor at HSE06's harmonic mean mass. That analysis is by our own code. There is no spin–orbit coupling, dispersion term, vibrational entropy or narrowing of the gap by vibrations.", "lab_check": {"result": "This kind missed most of the marks that were set before it was compared with measurements. Only its levels passed. The figures are HSE06's, mostly for Si, Ge and GaN, and no gate oxide or silicon nitride was checked.", "levels": "Passed in HSE06 and DD-r²SCAN, and missed in the other two. 55 of 57 were found, and missed by 0.13 eV on average (10% of the gap), and by up to 0.67. DD-r²SCAN's missed by 0.13, HISS's by 0.18 and r²SCAN's by 0.28. Differences within a host missed by 0.14 eV, which is 90% of their mean size, though those over 0.2 eV had the right sign in 93% of pairs. The only three in oxides (Ga₂O₃ and ZnO) were all about 0.4 eV too shallow (34 to 71% of their depth). HSE06's gaps of GaN and AlN are 8% too narrow, and the other hybrids' 5 to 16% too wide. Oxides' gaps may be further off.", "relaxation_energies": "Missed. 20 were too large by 0.17 eV on average (53% of the measured mean), as an offset and not a factor, and the other hybrids' were larger still. In GaN about 0.07 eV of that comes from how the measured ones are defined. Changes within a host were good to 28%, and those over 0.1 eV had the right sign in 96% of pairs. Ten phonon energies were 37% too low, largely as they leave out the ions beyond the cell.", "light": "Missed. All 16 energies were too low, by 0.45 eV on average (17%; DD-r²SCAN's missed by 12% and HISS's by 11%) and by up to 1.3 in ZnO, though changes over 0.2 eV within a host all had the right sign. Ten widths in GaN were within 11% on average, but their order was unreliable.", "cross_sections": "Missed badly. 30 of 44 got a value. The 16 that release under three times their relaxation energy were off by a median factor of 10, and by up to 10⁵. The other 14 were off by a median factor of about 6,000, and by up to 10¹⁰ or more, nearly all too low, as were all 7 at attractive centres.", "barriers": "Missed. The cross-sections' own had a value for only 11, which missed by 0.02 eV on average, or as much as their size. Of the 16 classical barriers on the curves, 8 were under 0.1 eV, and the rest were 0.12 to 2.3 eV. So a high barrier or a small cross-section here doesn't show that the real capture is slow."}, "known_error": "A random sample, of 69 levels of 25 defects, was repeated in HSE06 in a cell about twice as large, at one k-point. In gaps over 2 eV the levels moved by 0.3% of the gap on average, the relaxation energies by 1.5% of their mean and the barriers by 5% of theirs. In narrower gaps those were 1.3%, 7% and 27%, the last mostly in a few cases. Cross-sections typically moved under twofold, but at worst by over 10⁵ (in Ge). By the later, fuller set of those repeats, about one in nine distances between the minima, and one in seven Huang–Rhys factors, moved by 10% or more. Searching 26 crossings in all coordinates changed their barriers by about 20% of their mean, and lowered 5 by over 0.1 eV. In a small cell, VASP's HSE06 repeated 172 sums of the two relaxation energies to 0.3% of their mean in the wider gaps, and to 0.5% in the narrower. In one more it ended in another electronic state, and was 55% higher. A barrier that rests on an extended curve is rough. Searching 47 defects again, with three times the random moves, found a state that was over 0.1 eV lower at 5 of their 154 stable charges (3%), all in oxides.", "definitions": "Q is the mass-weighted distance along the straight line from the higher charge's minimum (x = 0) to the lower's (x = 1). A charge's relaxation energy is its energy at the other's structure above its own minimum. Its phonon energy is from the cell's curvature along Q about that minimum, and its Huang–Rhys factor counts the phonons in its relaxation. A barrier on the curves is the least classical energy at which the two states meet, with the carrier at its band's edge. Tunnelling or a crossing off the line can make a real activation energy far lower, and a repulsive centre's field adds to it. Marcus's is (released − λ)²/4λ, for the mean relaxation energy λ, where the two are within twofold. A capture is inverted if it releases more than the final charge's relaxation energy. Light's energies are vertical ones, between the level and that band's edge. They're given where they lie in the gap and both charges keep the carrier on the defect, and don't show that it glows. A width is at half height, for a Gaussian. It takes one vibration along the line for all those in the cell, and so is narrower than they would give wherever soft and stiff ones both take part. A cross-section is for direct capture by many phonons alone, into one final structure, and is the coefficient over √(3kT/m), with the density-of-states mass. It leaves out capture through excited or hydrogen-like states, other vibrations, Auger capture and light, so a real one can be far larger. The carrier is taken to be in its band, though many oxides trap holes by themselves. A host's atom between the sites, with an empty site beside it, has sometimes just swung aside by about 1 Å, with its bonds whole. A small v is a vacancy.", "notes_with_values_in_HSE06_unless_they_name_another_method": ["Some of these results are doubtful; see the notes after them."], "band_gap_eV": {"HSE06": 8.11, "DD-r²SCAN": 10.15, "HISS": 9.45, "r²SCAN": 7.15}, "level_above_valence_band_eV": {"HSE06": 6.38, "DD-r²SCAN": 7.63, "HISS": 7.36, "r²SCAN": 5.4}, "distance_between_the_minima_u½Å": {"HSE06": 7.4, "DD-r²SCAN": 7.99, "HISS": 7.74, "r²SCAN": 7.77}, "longest_move_of_an_atom_Å": {"HSE06": 0.62, "DD-r²SCAN": 0.65, "HISS": 0.65, "r²SCAN": 0.61}, "part_of_each_relaxation_energy_from_ions_beyond_the_cell_eV": 0.39, "states": [{"charge": 0, "net_spin_μB": 0, "structure_in_HSE06": "One Pt lies between the sites, with 3 O at 1.97 to 2.21 Å and 4 Al at 2.14 to 2.55 Å. Of the host's other atoms, these have drawn apart: Al–O from 1.86 to 2.61 Å and Al–O from 1.86 to 2.66 Å.", "relaxation_energy_eV": {"HSE06": 1.41, "DD-r²SCAN": 1.61, "HISS": 1.65, "r²SCAN": 1.35}, "phonon_energy_meV": {"HSE06": 21, "DD-r²SCAN": 23, "HISS": 23, "r²SCAN": 20}, "Huang_Rhys_factor": {"HSE06": 53.0, "DD-r²SCAN": 57.0, "HISS": 59.0, "r²SCAN": 52.0}}, {"charge": -1, "net_spin_μB": 1, "structure_in_HSE06": "One Pt lies between the sites, with 7 O at 2.15 to 2.78 Å and 4 Al at 2.29 to 2.31 Å. Of the host's other atoms, these have drawn apart: Al–O from 1.86 to 2.42 Å, O–Al from 1.97 to 2.72 Å and Al–O from 1.97 to 2.78 Å.", "relaxation_is_a_rough_one_from_an_extended_curve_in": "HSE06, DD-r²SCAN, HISS and r²SCAN", "relaxation_energy_eV": {"HSE06": 2.27, "DD-r²SCAN": 2.65, "HISS": 2.63, "r²SCAN": 2.29}, "phonon_energy_meV": {"HSE06": 25, "DD-r²SCAN": 26, "HISS": 26, "r²SCAN": 24}, "Huang_Rhys_factor": {"HSE06": 79.0, "DD-r²SCAN": 92.0, "HISS": 90.0, "r²SCAN": 82.0}}], "electron_capture": {"reaction": "Pt_i(0) + e⁻ → Pt_i(-1)", "centre": "neutral", "energy_released_eV": {"HSE06": 1.73, "DD-r²SCAN": 2.52, "HISS": 2.09, "r²SCAN": 1.75}, "barrier_rests_on_an_extended_curve_in": "HSE06, DD-r²SCAN, HISS and r²SCAN", "barrier_on_the_curves_eV": {"HSE06": 0.06, "DD-r²SCAN": 0.0, "HISS": 0.05, "r²SCAN": 0.06}, "Marcus's_barrier_eV": {"HSE06": 0.0, "DD-r²SCAN": 0.02, "HISS": 0.0, "r²SCAN": 0.0}, "absorbed_light_that_frees_the_carrier_eV": {"HSE06": 3.14, "DD-r²SCAN": 4.13, "HISS": 3.73, "r²SCAN": 3.1}, "doubts_on_the_cross_section": "A value over 1.1e-13 cm² passes what s-wave scattering allows at 300 K, so it only shows that the capture is very fast.", "direct_multiphonon_cross_section_at_300_K_cm²": {"HSE06": 4.6e-14, "DD-r²SCAN": 3e-13, "HISS": 5.8e-14, "r²SCAN": 5.1e-14}, "its_range_among_the_hybrids_in_decades": 0.8, "in_HSE06": {"coupling_eV_per_u½Å": 0.068, "coupling_taken_at": "Pt_i(-1)", "Sommerfeld_factor_at_300_K": 1.0, "coefficient_at_300_K_cm³_per_s": 8.6e-07, "cross_section_cm²": {"150 K": 3.8e-14, "450 K": 4.9e-14}, "its_activation_energy_near_300_K_eV": 0.01}}, "hole_capture": {"reaction": "Pt_i(-1) + h⁺ → Pt_i(0)", "centre": "attractive", "energy_released_eV": {"HSE06": 6.38, "DD-r²SCAN": 7.63, "HISS": 7.36, "r²SCAN": 5.4}, "barrier_on_the_curves_eV": {"HSE06": "over 2.5", "DD-r²SCAN": "over 2.5", "HISS": "over 2.5", "r²SCAN": "over 2.5"}, "Marcus's_barrier_eV": {"HSE06": "over 2.5", "DD-r²SCAN": "over 2.5", "HISS": "over 2.5", "r²SCAN": 1.76}, "emitted_light_eV": {"HSE06": 4.97, "DD-r²SCAN": 6.02, "HISS": 5.71, "r²SCAN": 4.05}, "its_width_at_0_K_eV": {"HSE06": 0.54, "DD-r²SCAN": 0.54, "HISS": 0.55, "r²SCAN": 0.53}, "doubts_on_the_cross_section": "In HSE06 the capture releases over three times its relaxation energy, where one vibration gives far too little, and other routes usually take over. An attractive centre often captures much faster through its hydrogen-like states.", "direct_multiphonon_cross_section_at_300_K_cm²": {"HSE06": "under 1e-24", "DD-r²SCAN": "under 1e-24", "HISS": "under 1e-24", "r²SCAN": "under 1e-24"}, "in_HSE06": {"coupling_eV_per_u½Å": 0.0079, "coupling_taken_at": "Pt_i(-1)", "Sommerfeld_factor_at_300_K": 15.0}}, "agreement_between_methods": {"the_level_lies": {"in the gap's upper half": "HSE06, DD-r²SCAN, HISS and r²SCAN"}, "the_lower_barrier_on_the_curves_is": {"the electron's": "HSE06, DD-r²SCAN, HISS and r²SCAN"}, "the_electron's_capture_is": {"not inverted": "HSE06, DD-r²SCAN, HISS and r²SCAN"}, "the_hole's_capture_is": {"inverted": "HSE06, DD-r²SCAN, HISS and r²SCAN"}, "range_of_λ_among_the_hybrids_as_percent_of_its_mean": 14}, "atoms_in_HSE06": {"orbital_that_takes_the_carrier": "By Löwdin's projections at x = 0.5 and one k-point, which can make like atoms differ, it has 27% on Pt1 (mostly s), 12% on O2 (mostly p), 10% on O1 (mostly p), 8% on O3 (mostly p) and 5% on Al3 (mostly p), and 3% on the half of the atoms that is furthest from the defect.", "bonds_and_near_distances_that_change_most_Å_from_0_to_-1": ["O2–Al3 1.983 → 2.721", "Al1–O2 2.609 → 1.935", "O1–Pt1 1.973 → 2.229", "O4–Al3 2.085 → 2.316", "O2–Pt1 2.016 → 2.242", "Al1–O5 1.740 → 1.889"], "columns": "atom | place at x = 0, in Å from the defect's middle | move to x = 1, in Å | moments at x = 0 and 1, in μB | Bader charges likewise", "nearest_atoms": ["Pt1 | 0.00 0.00 0.00 | -0.08 0.21 0.37 | 0.00 0.26 | -0.45 -1.10", "O1 | 1.73 -0.72 -0.60 | -0.11 0.02 -0.15 | 0.00 0.10 | -1.53 -1.62", "O2 | -1.42 1.30 -0.60 | -0.15 -0.31 -0.51 | 0.00 0.14 | -1.55 -1.59", "Al1 | -0.59 -0.81 -1.89 | 0.00 0.25 0.17 | 0.00 0.05 | 2.50 2.53", "O3 | 0.41 1.10 1.88 | -0.07 0.17 0.31 | 0.00 0.14 | -1.62 -1.55", "Al2 | 2.13 0.98 0.18 | -0.04 -0.04 -0.12 | 0.00 0.04 | 2.57 2.55", "Al3 | -0.48 2.38 0.77 | 0.03 0.01 0.16 | 0.00 0.04 | 2.58 2.53", "O4 | 1.07 2.35 -0.63 | 0.07 -0.03 -0.12 | 0.00 0.02 | -1.71 -1.71", "O5 | 0.38 -1.85 -2.90 | -0.07 0.06 0.05 | 0.00 0.00 | -1.73 -1.73"]}, "curves_in_HSE06": {"columns": "x | Q in u½Å | the cell's energy in eV above its own minimum, of Pt_i(0) | of Pt_i(-1). Brackets mark a point that the curve leaves out, as one charge's electrons are changing their state there or before it, and a dash one that wasn't obtained.", "points": ["-0.64 | -4.76 | 2.665 | (4.655)", "-0.52 | -3.82 | 1.452 | (3.479)", "-0.37 | -2.77 | 0.628 | (2.664)", "-0.28 | -2.09 | 0.315 | (2.337)", "0.00 | 0.00 | 0.000 | (1.794)", "0.17 | 1.23 | 0.056 | 1.489", "0.33 | 2.47 | 0.175 | 1.110", "0.50 | 3.70 | 0.314 | 0.713", "0.67 | 4.94 | 0.471 | 0.358", "0.83 | 6.17 | 0.681 | 0.101", "1.00 | 7.40 | 1.014 | 0.000", "1.20 | 8.90 | 1.706 | 0.188", "1.35 | 10.02 | 2.519 | 0.627", "1.51 | 11.20 | 3.706 | 1.420", "1.67 | 12.40 | 5.292 | 2.612"]}, "host_crystal": {"primitive_cell_Å": ["-4.7596 0.0000 0.0000", "2.3798 -4.1219 0.0000", "-2.3798 1.3740 4.3321"], "supercell_matrix": [[-2, -3, -1], [0, 2, -1], [3, 0, -1]], "nearest_image_Å": 12.7, "means_over_directions_in_r²SCAN": {"optical_permittivity": 3.1, "static_permittivity": 10.1, "mean_longitudinal_optical_phonon_meV": 108}, "masses_of_one_band_and_valley_in_HSE06": {"electron": {"density_of_states": 0.38, "harmonic_mean": 0.38}, "hole": {"density_of_states": 2.1, "harmonic_mean": 0.9}}}, "notes_on_the_results": {"notes_with_values_in_HSE06_unless_they_name_another_method": ["This Pt_i(0) lies 0.05 eV above the lowest that was found at that charge. The level between the two charges' lowest states is at 6.43 eV from the valence band's edge.", "Pt_i(-1) is never the lowest charge (a negative U), by at least 0.67 eV: 0 and -2 are equal at 5.76 eV from the valence band's edge.", "In HSE06, DD-r²SCAN, HISS and r²SCAN an atom moves by over 0.6 Å, so one straight vibration describes the change only roughly."]}, "run_times": ["HSE06 relaxation and search for lower electronic states in our DFT code, 3 runs (191 atoms): 19 to 36 s each on one H100.", "HSE06 in our DFT code: both charges' relaxations, the points of both curves, and the searches for lower electronic states (191 atoms): 174 s on one H100.", "HSE06 relaxation of the perfect supercell, and band edges in the primitive cell, in our DFT code (190 atoms): 22 s on one H200.", "HSE06 electron–phonon couplings with the band edges in our DFT code (191 atoms): 110 s on one H100.", "DD-r²SCAN in our DFT code: both charges' relaxations, the points of both curves, and the searches for lower electronic states (191 atoms): 239 s on one H100.", "DD-r²SCAN relaxation of the perfect supercell, and band edges in the primitive cell, in our DFT code (190 atoms): 15 s on one H100.", "HISS in our DFT code: both charges' relaxations, the points of both curves, and the searches for lower electronic states (191 atoms): 222 s on one H100.", "HISS relaxation of the perfect supercell, and band edges in the primitive cell, in our DFT code (190 atoms): 28 s on one H200.", "r²SCAN in our DFT code: both charges' relaxations, the points of both curves, and the searches for lower electronic states (191 atoms): 791 s on 32 vCPUs (AMD EPYC 9755).", "r²SCAN relaxation of the perfect supercell, and band edges in the primitive cell, in our DFT code (190 atoms): 20 s on 32 vCPUs (Intel Xeon)."]}